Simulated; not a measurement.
{"material": "CaNi2Ge2", "structure_type": "space group I4/mmm", "space_group": "I4/mmm (139)", "method": "Plane-wave PAW DFT, on a perfect, fully ordered crystal. r²SCAN, PBEsol and RPBE each relaxed it at 0 K within its space group, and searched its primitive cell for a lower electronic or magnetic state. Each keeps its own lattice. The main method is r²SCAN, whose lattice and moments any further method takes, with no such search. Spin–orbit coupling is left out unless it's named. The linearised Boltzmann equation was solved with harmonic phonons and their couplings from density-functional perturbation theory. It leaves out thermal expansion, anharmonicity, defects, and scattering by other electrons or by spins. A mean resistivity is that of the mean conductivity. A mean free path is the Fermi surface's ρλ over the resistivity, unless it's weighted by the current.", "lab_check": "This method missed its lab check. At room temperature the main method differed from the measured phonon-limited resistivities of 10 compounds by a factor of 1.6 on average (7 too low). Studies of one compound can differ by 70%. It differed from 16 less certain values, most of which include defects' resistance, by a factor of 1.9 on average (15 too low).", "conventional_cell_by_method": {"r²SCAN": {"a_A": 4.0483, "c_A": 9.9808}, "PBEsol": {"a_A": 4.028, "c_A": 9.9086}, "RPBE": {"a_A": 4.1449, "c_A": 10.1247}}, "primitive_cell_in_r²SCAN": {"vectors_A": [[-2.0241, 2.0241, 4.9904], [2.0241, -2.0241, 4.9904], [2.0241, 2.0241, -4.9904]], "fractional_sites": [["Ca", 0.0, 0.0, 0.0], ["Ni", 0.75, 0.25, 0.5], ["Ni", 0.25, 0.75, 0.5], ["Ge", 0.3681, 0.3681, 0.0], ["Ge", 0.6319, 0.6319, 0.0]]}, "by_method": {"r²SCAN": {"resistivity_uohm_cm": {"295 K": {"along a": 19.4, "along c": 16.4, "mean": 18.3}, "373 K": {"along a": 24.8, "along c": 21.0, "mean": 23.4}, "673 K": {"along a": 44.7, "along c": 38.4, "mean": 42.4}}, "at_295_K": {"mean_free_path_nm": {"along a": 4.66, "along c": 7.16}, "current_weighted_mean_free_path_nm": {"along a": 5.29, "along c": 7.7}}, "on_the_0_K_Fermi_surface": {"electron_phonon_coupling": 0.437, "transport_coupling": {"along a": 0.525, "along c": 0.408}, "log_mean_phonon_meV": 13.1, "squared_plasma_energy_eV2": {"along a": 28.8, "along c": 28.1}}}, "PBEsol": {"resistivity_uohm_cm": {"295 K": {"along a": 18.6, "along c": 15.3, "mean": 17.4}, "373 K": {"along a": 23.8, "along c": 19.6, "mean": 22.2}, "673 K": {"along a": 43.2, "along c": 36.0, "mean": 40.5}}, "at_295_K": {"mean_free_path_nm": {"along a": 4.83, "along c": 7.31}, "current_weighted_mean_free_path_nm": {"along a": 5.47, "along c": 7.73}}, "on_the_0_K_Fermi_surface": {"electron_phonon_coupling": 0.41, "transport_coupling": {"along a": 0.486, "along c": 0.388}, "log_mean_phonon_meV": 12.8, "squared_plasma_energy_eV2": {"along a": 27.8, "along c": 28.6}}}, "RPBE": {"resistivity_uohm_cm": {"295 K": {"along a": 21.7, "along c": 18.4, "mean": 20.5}, "373 K": {"along a": 27.6, "along c": 23.6, "mean": 26.1}, "673 K": {"along a": 49.7, "along c": 42.9, "mean": 47.2}}, "at_295_K": {"mean_free_path_nm": {"along a": 4.36, "along c": 6.38}, "current_weighted_mean_free_path_nm": {"along a": 4.86, "along c": 6.77}}, "on_the_0_K_Fermi_surface": {"electron_phonon_coupling": 0.443, "transport_coupling": {"along a": 0.519, "along c": 0.423}, "log_mean_phonon_meV": 11.7, "squared_plasma_energy_eV2": {"along a": 25.9, "along c": 26.0}}}}, "mean_resistivity_at_295_K": {"range_across_methods_as_percent_of_their_mean": 17.0, "over_copper's_in_the_same_functional": {"r²SCAN": 11.0, "PBEsol": 10.7, "RPBE": 11.0}}, "convergence_in_r²SCAN_at_295_K": {"meshes": {"electrons": [20, 20, 20], "phonons": [4, 4, 4], "scattering": [16, 16, 16]}, "compared_with": "only a scattering mesh of half the divisions", "largest_change_of_the_resistivity_along_an_axis_percent": -0.6}, "run_times": ["r²SCAN relaxation of the crystal, with a search for lower electronic states, in the DFT code (5 atoms): 900 s on 32 vCPUs (Intel Xeon).", "PBEsol relaxation of the crystal, with a search for lower electronic states, in the DFT code (5 atoms): 112 s on 32 vCPUs (AMD EPYC).", "RPBE relaxation of the crystal, with a search for lower electronic states, in the DFT code (5 atoms): 263 s on 32 vCPUs (AMD EPYC 9755).", "r²SCAN phonons and phonon-limited resistivity, in the DFT code, 2 runs (5 atoms): 140 to 144 s each on one H100.", "PBEsol phonons and phonon-limited resistivity, in the DFT code, 2 runs (5 atoms): 741 to 1,540 s each on 32 vCPUs (AMD EPYC, AMD EPYC 9755).", "RPBE phonons and phonon-limited resistivity, in the DFT code, 2 runs (5 atoms): 75 to 118 s each on one H100."]}